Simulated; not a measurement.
{"formula": "Ra3V2Se8", "space_group": "R-3m", "property": "relaxed structure and formation energy", "method": {"name": "r²SCAN+rVV10", "program": "dft", "known_error": "On compounds with a large volume per atom in our tests, it missed measured formation enthalpies by 0.06 eV per atom and volumes by 1.7% on average."}, "notes": ["DFT took every step of the relaxation. No distortion of lower symmetry was looked for, except any that an order of spins or orbitals brings, so the crystal may be unstable against one.", "The values with spin–orbit coupling rest on a further run, with no atom moved. All the others leave it out.", "The hull is built from a list of measured and predicted phases of these elements, in the same method. Most of those were relaxed by a learned potential and then loosely by DFT, which in a few left the potential's cell as it was.", "In our tests the cohesive energies of 22 transition metals missed by 0.4 eV per atom on average, and a compound carries its elements' errors in proportion.", "A label such as Ra1 counts that element's sites, in the structure's order.", "The formation energy is relative to bcc Ra, bcc V and trigonal Se.", "Our list of phases has no other structure of this formula, so none was compared.", "Nearly all the compounds of Ra from which the hull is built are copies of like elements' compounds, so a missing competing phase is likelier than usual.", "Radium has no stable isotope, so this crystal is radioactive."], "caution": "Some of these results are doubtful; see the notes after them.", "structure": {"cell": {"a": 7.028, "c": 27.886}, "sites": [["Ra", "3a", 0, 0, 0], ["Ra", "6c", 0, 0, 0.2105], ["V", "6c", 0, 0, 0.4082], ["Se", "6c", 0, 0, 0.3274], ["Se", "18h", 0.1608, 0.8392, 0.1049]], "relaxed_in": "r²SCAN+rVV10", "before_relaxation": {"source": "a guess, made by putting other elements into another crystal's structure, with its cell estimated from like compounds, by learned potentials and a fit to DFT's volumes", "space_group": "R-3m", "cell": {"a": 7.139, "c": 28.804}, "sites": [["Ra", "3a", 0, 0, 0], ["Ra", "6c", 0, 0, 0.2098], ["V", "6c", 0, 0, 0.4073], ["Se", "6c", 0, 0, 0.326], ["Se", "18h", 0.1603, 0.8397, 0.104]]}}, "values": {"formation_energy_eV_per_atom": -1.49, "energy_above_hull_meV_per_atom": 4, "cohesive_energy_eV_per_atom": 4.3, "band_gap_eV": 1.09, "gap_is_direct": false, "least_direct_gap_eV": 1.31, "density_g_per_cm3": 5.9, "volume_Å3_per_atom": 30.58, "magnetic_order": "none", "formation_energy_with_spin_orbit_eV_per_atom": -1.488, "band_gap_with_spin_orbit_eV": 1.07, "least_direct_gap_with_spin_orbit_eV": 1.3, "dimensions_of_bonding": 3, "is_polar": false, "nearest_neighbours_Å": {"V–Se": 2.25, "Ra–Se": 3.26}, "neighbours": {"Ra1": "12 Se (6 at 3.52 and 6 at 4.06 Å)", "Ra2": "10 Se (1 at 3.26, 3 at 3.54 and 6 at 3.55 Å)", "V": "4 Se (1 at 2.25 and 3 at 2.26 Å) [VSe₄ tetrahedron]", "Se1": "1 V at 2.25 Å and 4 Ra (1 at 3.26 and 3 at 4.06 Å)", "Se2": "1 V at 2.26 Å and 4 Ra (1 at 3.52, 1 at 3.54 and 2 at 3.55 Å)"}, "lowest_mixture_of_other_formulas": [{"formula": "RaVSe3", "space_group": "Cmc2_1", "share_of_atoms": 0.769, "formation_energy_eV_per_atom": -1.473, "structure_is_by_analogy": true}, {"formula": "RaSe3", "space_group": "P-42_1m", "share_of_atoms": 0.154, "formation_energy_eV_per_atom": -1.217, "structure_is_by_analogy": true}, {"formula": "RaSe", "space_group": "Fm-3m", "share_of_atoms": 0.077, "formation_energy_eV_per_atom": -2.251, "structure_is_by_analogy": true}], "energy_above_that_mixture_meV_per_atom": 4}, "notes_on_the_results": {"notes": ["Through its 12 Se, Ra1 shares faces with 8 Ra, and edges with 6 Ra and 6 V. Through its 10 Se, Ra2 shares faces with 7 Ra, edges with 3 V, and corners with 6 Ra and 4 V. Through its 4 Se, V shares edges with 6 Ra, and corners with 4 Ra.", "The relaxed crystal is itself among the listed phases, one built by analogy with a form of Ba₃V₂Se₈.", "No moments survive from a start with parallel spins.", "The band gap is indirect, from Γ to the zone-boundary point k = (0.5, 0, 0.5). The least direct gap lies at a point near k = (0.3, 0, 1.34). Here k is in the reciprocal axes of the conventional cell.", "At its size, the gap in r²SCAN+rVV10 is typically 20 to 40% too narrow, by our tests, and can be under half the real one."]}, "run_times": {"relaxation_and_ground_state": ["r²SCAN+rVV10 single point, 3 runs (13 atoms): from 46 s (25 k-points) to 1.8 min (25 k-points, spin-polarised) on 4 vCPUs (Intel Xeon), summing to 3.6 min.", "r²SCAN+rVV10 relaxation (13 atoms, 25 k-points, 8 steps): 4.2 min on 4 vCPUs (Intel Xeon).", "r²SCAN+rVV10 single point with band energies, 2 runs (13 atoms, 25 k-points): 19 s (bands at 38 k-points) and 20 s (bands at 40 k-points) on 16 vCPUs (Intel Xeon).", "r²SCAN+rVV10+SOC single point with band energies (13 atoms, 25 k-points, bands at 10 k-points): 2.5 min on 16 vCPUs (Intel Xeon).", "Together these used 81 vCPU-minutes."]}}